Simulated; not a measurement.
{"formula": "VWMo4", "space_group": "Cmmm", "property": "relaxed structure and formation energy", "method": {"name": "r²SCAN", "program": "dft", "known_error": "On alloys and other crystals with few anions or none in our tests, it missed measured formation enthalpies by 0.05 eV per atom and volumes by 1.5% on average. Its competing phases and elements may have used one too. Put on one zero, their energies agreed within 0.13 meV per atom in nine of ten, but about one magnetic run in fifty ended in another state."}, "notes": ["A learned potential took the relaxation's first steps, and DFT finished it. No distortion of lower symmetry was looked for, except any that an order of spins or orbitals brings, so the crystal may be unstable against one.", "The values with spin–orbit coupling rest on a further run, with no atom moved. All the others leave it out.", "The hull is built from a list of measured and predicted phases of these elements, in the same method. Most of those were relaxed by a learned potential and then loosely by DFT, which in a few left the potential's cell as it was.", "In our tests the cohesive energies of 22 transition metals missed by 0.4 eV per atom on average, and a compound carries its elements' errors in proportion.", "The states at the Fermi level are averaged over about 0.1 eV.", "A label such as Mo1 counts that element's sites, in the structure's order.", "The formation energy is relative to bcc V, bcc W and bcc Mo.", "Our list of phases has no other structure of this formula, so none was compared."], "values": {"formation_energy_eV_per_atom": -0.082, "energy_above_hull_meV_per_atom": 0, "cohesive_energy_eV_per_atom": 5.94, "band_gap_eV": 0.0, "states_at_fermi_level_per_eV_per_atom": 0.46, "unenhanced_sommerfeld_coefficient_mJ_per_K2_per_mol_of_atoms": 1.09, "density_g_per_cm3": 11.21, "volume_Å3_per_atom": 15.28, "magnetic_order": "none", "formation_energy_with_spin_orbit_eV_per_atom": -0.077, "band_gap_with_spin_orbit_eV": 0.0, "states_at_fermi_level_with_spin_orbit_per_eV_per_atom": 0.46, "dimensions_of_bonding": 3, "is_polar": false, "nearest_neighbours_Å": {"V–Mo": 2.7, "W–Mo": 2.7}, "neighbours": {"V": "10 Mo (4 at 2.70, 4 at 2.71 and 2 at 3.13 Å) and 4 W at 3.13 Å", "W": "10 Mo (4 at 2.70, 4 at 2.71 and 2 at 3.13 Å) and 4 V at 3.13 Å", "Mo1": "2 W at 2.71 Å, 9 Mo (4 at 2.71 and 5 at 3.13 Å) and 3 V (2 at 2.71 and 1 at 3.13 Å)", "Mo2": "2 V at 2.70 Å, 3 W (2 at 2.70 and 1 at 3.13 Å) and 9 Mo (4 at 2.71 to 2.72 and 5 at 3.11 to 3.13 Å)"}, "lowest_mixture_of_other_formulas": [{"formula": "VMo5", "space_group": "Cmmm", "share_of_atoms": 0.545, "formation_energy_eV_per_atom": -0.078, "structure_is_from": "Alexandria"}, {"formula": "V2W3Mo4", "space_group": "P-3m1", "share_of_atoms": 0.273, "formation_energy_eV_per_atom": -0.103, "structure_is_by_analogy": true}, {"formula": "VW5Mo6", "space_group": "Immm", "share_of_atoms": 0.182, "formation_energy_eV_per_atom": -0.048, "structure_is_from": "Alexandria"}], "energy_above_that_mixture_meV_per_atom": -3}, "structure": {"cell": {"a": 4.422, "b": 9.383, "c": 4.418}, "sites": [["V", "2a", 0, 0, 0], ["W", "2c", 0.5, 0, 0.5], ["Mo", "4i", 0, 0.3332, 0], ["Mo", "4j", 0, 0.1659, 0.5]], "relaxed_in": "r²SCAN", "before_relaxation": {"source": "a calculated one from the Alexandria database", "space_group": "Cmmm", "cell": {"a": 4.452, "b": 9.416, "c": 4.442}, "sites": [["V", "2a", 0, 0, 0], ["W", "2c", 0.5, 0, 0.5], ["Mo", "4i", 0, 0.3334, 0], ["Mo", "4j", 0, 0.1657, 0.5]]}}, "notes_on_the_results": {"notes": ["The relaxed crystal is itself among the listed phases, one from Alexandria.", "No lower state came from starting with parallel or opposed spins."]}, "run_times": {"relaxation_and_ground_state": ["The learned potential PET-OMat, first guess at the structure, which DFT may not use (6 atoms): 9 s on 4 vCPUs (AMD EPYC).", "r²SCAN single point, 11 runs: from 8 s (6 atoms, 360 k-points, light settings) to 23 s (12 atoms, 180 k-points, spin-polarised, light settings) on 4 vCPUs (AMD EPYC), summing to 2.5 min.", "r²SCAN single point, 2 runs (12 atoms, 192 k-points, spin-polarised, light settings): 12 to 14 s each on 16 vCPUs (AMD EPYC).", "r²SCAN relaxation (6 atoms, 432 k-points, 6 steps): 21 s on 4 vCPUs (AMD EPYC).", "r²SCAN relaxation (6 atoms, 972 k-points, 4 steps): 15 s on 16 vCPUs (AMD EPYC).", "r²SCAN single point with band energies (6 atoms, 504 k-points, bands at 370 k-points): 8 s on 16 vCPUs (AMD EPYC).", "r²SCAN single point with density of states (6 atoms, 256 k-points, 2,048-point k-mesh for the density of states): 20 s on 4 vCPUs (AMD EPYC).", "r²SCAN+SOC single point with density of states (6 atoms, 256 k-points, 2,048-point k-mesh for the density of states): 18 s on 16 vCPUs (AMD EPYC).", "Together these used 31 vCPU-minutes."]}}